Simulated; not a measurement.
{"formula": "Ba2InIrO6", "space_group": "Fm-3m", "property": "optical response and colour of a metal", "method": {"name": "r²SCAN", "program": "dft", "known_error": "In our tests on 21 metals, its reflectance near 633 nm missed the measured one by 4 percentage points in the median, but by 19 to 28 in copper, TiN and AuAl₂, and in an earlier test by 38 in VN."}, "notes": ["The spectrum is that of independent particles, without local fields or spin–orbit coupling. The free electrons' damping isn't calculated, but taken as 0.1 eV. The transitions between bands are smeared by 0.1 eV, and their lifetimes, which would smooth peaks and dips, are left out.", "A reflectance is a flat surface's at normal incidence, and the colour is that of its mirror reflection in daylight. They and ε are means over polarisations. The film is free-standing and has that mean ε, and the sunlight is AM1.5G. The sphere is far smaller than the wavelength, and a value for a range is a mean over photon energy. The dip is the lowest clear local minimum from 390 to 750 nm, and its place is only rough.", "These are the figures of the magnetic order that is given, and can change much with that order. The plasma energy and colour can be far off if the moments are false.", "The lowest plasmon is taken as the first energy at which ε₁ rises through zero with an ε₂ under 2, or under 5 if that zero is sharp. The strongest peak of energy loss can lie far higher.", "The remaining notes are on the crystal's structure and ground state.", "Without a U, r²SCAN can turn an insulating oxide or halide with moments into a metal.", "The magnetic orders were compared without spin–orbit coupling, which is strong on Ir, and can change which is lowest.", "r²SCAN can give a metal moments that are too large, or that the real one lacks, and can choose the wrong order."], "caution": "The crystal's structure or ground state is in some doubt; see the notes after the results.", "values": {"unscreened_plasma_energy_of_free_electrons_eV": 1.05, "lowest_plasmon_eV": 0.81, "interband_onset_eV": null, "width_of_clear_window_above_plasmon_eV": 1.1, "reflectance_percent": {"450 nm": 20, "550 nm": 19, "633 nm": 23, "650 nm": 22}, "permittivity_at_633_nm": {"ε1": 7.8, "ε2": 1.7}, "dip_in_reflectance": {"wavelength_nm": 540, "reflectance_percent": 19}, "interband_ε2": {"0.5 eV": 1.7, "0.75 eV": 0.14, "1 eV": 0.0, "1.25 eV": 0.0, "1.5 eV": 0.01, "2 eV": 2.4, "3 eV": 3.3, "5 eV": 2.5}, "colour_CIELAB": {"L*": 52, "a*": 4, "b*": 0, "C*": 4}, "sunlight_absorbed_by_an_opaque_piece_percent": 78, "daylight_through_a_10_nm_film_percent": 71, "absorption_of_a_small_sphere_in_water_um2_per_um3": {"400 to 700 nm": 8.8, "700 to 1350 nm": 0.21}, "mean_interband_ε2_from_800_to_2500_nm": 0.17}, "structure": {"cell": {"a": 8.226}, "sites": [["Ba", "8c", 0.25, 0.25, 0.25], ["In", "4a", 0, 0, 0], ["Ir", "4b", 0.5, 0.5, 0.5], ["O", "24e", 0.2601, 0, 0]], "relaxed_in": "r²SCAN", "starting_structure": "a calculated one from the Alexandria database"}, "ground_state": {"method": "r²SCAN", "program": "dft", "energy_above_hull_meV_per_atom": 0, "magnetic_order": "ferromagnetic", "kind_of_order_is_decided_in_this_method": false}, "notes_on_the_results": {"notes": ["With the transitions between bands, the lowest plasmon lies at 0.81 eV, where the mean ε₁ rises through zero and ε₂, with the free electrons' part, is 0.27.", "Up to 8 eV, the mean ε₂ of the transitions between bands has a local peak of 4.2 at 2.7 eV. It is already over 1 at 0.3 eV, the lowest energy that is looked at, so no onset is given. But it falls under 1 higher up. Counting only energies below 5 eV, it stays there longest from 0.56 eV, and that stretch ends at 1.92 eV. It stays under 1 from the plasmon up to 1.92 eV, which is a clear window of 1.10 eV.", "Between 0.5 and 5 eV, a small sphere of it in water absorbs with its most prominent peak at 0.66 eV, where its cross-section for each volume is 94 μm² per μm³ and ε is −3.4 + 0.73i. The sphere's plasmon needs ε₁ near −3.5 and a small ε₂.", "The remaining notes are on the crystal's structure and ground state.", "Learned potentials relaxed some other structures of this formula and put them higher, and DFT didn't calculate them, so one may still be lower.", "The magnetic order is undecided, since the lowest states are too close to rank with confidence.", "The Ir ions lie on a symmetry axis and, by a rough count from the net moment, may have their d level partly filled. Uniform strains that split it led to no clearly lower state, but no run started from a Jahn–Teller distortion that alternates from ion to ion. So r²SCAN could have missed a gap that needs such a distortion, or an order of the orbitals or charges.", "Spin–orbit coupling takes the ground state's density of states at the Fermi level from 0.41 to 0.22 per eV per atom.", "By the formula's charges, its Ir has four 5d electrons, and in an octahedron spin–orbit coupling usually leaves such an ion with no moment (J = 0). So the real crystal may well have no moments on Ir, and no order of them. In our tests K₂OsBr₆ and Ba₂YIrO₆ kept their moments even with the coupling, though both are really non-magnetic (Warzanowski et al., doi:10.1103/PhysRevB.108.125120, 2023; and Hammerath et al., arXiv:1707.06027, 2017)."]}, "run_times": {"this_property": ["r²SCAN single point with independent-particle optics (10 atoms, 9×9×9 k-mesh, 103 bands, k·p interpolation between the k-points, spin-polarised): 53 s on 4 vCPUs (AMD EPYC)."]}}